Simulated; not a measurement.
{"material": "amorphous SiO₂/largely crystalline HfO₂ with an oxide layer of 75% Sn and 25% Ge", "family": "dipole layers between amorphous silica and largely crystalline hafnia", "design": {"dopant": "Sn", "codopant": "Ge", "share": 25}, "added_cations_1e14_per_cm2": {"Ge": 1.81, "Sn": 5.44}, "method": "Learned potentials made this structure. NEP89 quenched the two films, and PET-MAD relaxed them, and then, with every mass set to 25 u, melted the middle of the stack at 5000 K, held it at 3200 K for 4.5 ps, cooled it to 1400 K in 9 ps and then to 100 K, and relaxed it. r²SCAN at 500 eV (PAW, Γ point, dipole correction) then relaxed it for up to 12 steps, towards 0.12 eV/Å. Atoms tagged 0 stayed where the potentials put them, and those tagged 2 moved as one body. The undoped stacks' and crystalline oxides' values were calculated beforehand in the DFT code, with the same PAW files. A threshold shift is the vacuum step of a blank, which is the same stack with a layer of HfO₂, less this stack's.", "check_against_measurements": "This method missed its check: for six elements, differences between mean shifts were 0.32 V off, where 0.25 was allowed and predicting no change gives 0.44. That supports a large change's direction, and not its size. The other quantities are unchecked. No measured shift was compared for Ge. No measured shift was compared for Sn.", "limits": "There is no silicon channel, gate metal or fixed charge, and the layer was put at the interface by hand. The potentials have no explicit long-range electrostatics. PET-MAD's energies favour large dipoles more than r²SCAN's do, so it probably exaggerates differences between layers. The slab's free faces can set its gap. The melt's height is fixed by an assumed volume for each oxide, which the added thickness mostly repeats.", "note": "This is one small glass. Its step scatters from glass to glass by 0.6 to 1.2 V, depending on the layer, so only the mean of many is a prediction. A state's shares are as the DFT code divides it among the atoms, and another division would give other shares.", "zero_of_the_shifts": "The blank only adds HfO₂ to HfO₂, which should shift nothing, yet its vacuum step lies 0.26 ± 0.05 V from that of the stack with no layer, for an unknown cause. So the zero of these shifts is unsure by about that much, and those from the blank were mostly more negative than the measured ones.", "threshold_shift_of_all_cells_V": {"mean": 0.03, "standard_error": 0.074, "cells": 123, "mean_from_the_stack_with_no_layer": 0.295}, "r2SCAN": {"vacuum_step_hafnia_less_silica_eV": -3.089, "slab_gap_eV": 2.599, "highest_filled_state_shares": {"O": 0.97, "Si": 0.03, "Hf": 0.0, "Sn": 0.0, "Ge": 0.0}, "lowest_empty_state_shares": {"O": 0.6, "Si": 0.01, "Hf": 0.06, "Sn": 0.32, "Ge": 0.01}, "threshold_shift_V": 1.674, "largest_force_left_eV_per_angstrom": 1.318, "dopants": {"Ge": {"effective_coordination_number": 4.46, "oxygen_bond_angstrom": 1.791, "share_of_its_oxygens_on_Si": 0.22, "share_of_its_oxygens_on_Hf": 0.67}, "Sn": {"effective_coordination_number": 4.79, "oxygen_bond_angstrom": 2.006, "share_of_its_oxygens_on_Si": 0.17, "share_of_its_oxygens_on_Hf": 0.7}}, "Si_O_Si_bridges": 43, "oxygens_on_one_Si": 10, "O_O_bonds": 0}, "structure_from_the_learned_potentials": {"cell_angstrom": [10.5, 10.5, 29.0], "elements": "O O O O O Si Si O Si Si Si O Si Si O O O Si O Si Si O O Si Si Si O O O O O Si O O O O O O O O Si O O O Si O O O O O O O O Si O O O Si Si O Si Si Si O Si O Si O O O O O Hf O O O Hf O Hf O O O O O O O Hf O O O Hf Hf O O O O Hf O O O O O O Hf Hf O Hf O Hf O O Hf O O Hf Hf O O Hf O Hf O Hf O Hf O Hf O O Hf O Hf O O Hf O O O O O O O Hf Hf O O Sn O O O Sn Sn O O O O O O Sn O Sn Ge O O O O Ge Sn", "tags": "101011000000111100101101001100010011001110100001010111001011010010110110211222221212112212212221212111111112222111222112211211122212121221211211111111111111111111111111", "positions_angstrom": [[10.042, 7.505, 10.666], [6.463, 9.793, 5.078], [8.34, 5.938, 12.022], [7.145, 3.904, 5.458], [2.219, 1.506, 14.878], [9.385, 0.79, 8.879], [5.062, 9.721, 5.916], [4.737, 3.018, 6.002], [2.286, 0.317, 5.995], [1.471, 7.931, 7.264], [6.609, 5.971, 8.351], [3.157, 4.156, 7.732], [1.997, 5.022, 11.833], [9.684, 5.971, 11.117], [1.282, 8.126, 8.849], [8.633, 8.089, 17.954], [5.326, 6.929, 7.976], [5.747, 4.28, 6.193], [2.662, 5.998, 12.959], [3.699, 2.698, 7.191], [0.484, 8.735, 10.114], [4.75, 2.502, 10.91], [3.79, 0.089, 5.359], [2.144, 5.995, 14.523], [8.681, 3.822, 6.026], [6.807, 9.943, 8.345], [10.064, 10.028, 9.677], [4.35, 8.897, 11.264], [4.597, 8.189, 5.806], [6.177, 4.528, 7.744], [0.676, 4.201, 8.37], [3.754, 1.879, 9.839], [8.748, 3.639, 7.646], [8.982, 10.395, 5.138], [0.403, 5.35, 11.964], [6.802, 5.748, 9.898], [1.889, 9.407, 6.707], [8.011, 6.479, 7.63], [9.743, 2.228, 9.567], [7.744, 0.686, 8.846], [2.151, 4.142, 9.023], [4.516, 2.015, 8.41], [1.143, 7.245, 14.9], [9.978, 0.842, 7.355], [9.97, 1.032, 5.739], [5.452, 10.163, 7.455], [8.366, 7.775, 5.316], [2.358, 2.696, 9.703], [2.732, 6.909, 7.012], [1.622, 9.168, 11.2], [0.962, 0.732, 5.131], [3.26, 0.174, 12.758], [3.283, 0.373, 10.1], [3.082, 9.891, 11.371], [9.45, 2.54, 5.379], [2.49, 1.681, 6.869], [6.116, 7.271, 11.785], [7.912, 9.303, 5.657], [5.952, 8.763, 11.227], [6.474, 9.087, 9.703], [9.066, 6.73, 6.37], [6.801, 5.871, 11.503], [4.341, 6.862, 6.667], [4.889, 5.607, 5.762], [7.156, 9.622, 13.926], [9.337, 5.275, 5.688], [9.73, 3.722, 8.919], [6.851, 9.598, 12.308], [0.046, 7.358, 6.7], [2.405, 5.215, 10.248], [9.349, 4.909, 9.932], [7.828, 9.237, 7.29], [9.513, 9.399, 22.382], [1.386, 5.904, 20.077], [6.628, 5.821, 19.553], [0.126, 0.649, 22.103], [6.845, 7.648, 23.473], [5.693, 2.399, 23.912], [4.254, 2.397, 22.393], [2.885, 9.39, 23.855], [6.663, 9.5, 20.314], [0.441, 5.899, 23.918], [1.385, 4.602, 14.918], [5.694, 5.902, 23.912], [6.754, 3.429, 17.719], [8.318, 0.213, 14.209], [6.846, 4.149, 23.478], [2.884, 5.893, 23.866], [4.304, 1.704, 16.42], [0.127, 4.147, 22.106], [9.511, 2.399, 22.385], [2.474, 7.599, 19.814], [2.848, 0.647, 21.908], [5.374, 4.147, 22.097], [2.885, 2.389, 23.871], [6.304, 0.462, 18.353], [9.512, 5.899, 22.381], [9.124, 2.405, 20.249], [0.442, 2.396, 23.922], [9.062, 4.18, 18.495], [6.564, 2.358, 20.009], [0.873, 7.509, 18.1], [7.679, 8.206, 14.595], [4.26, 0.772, 14.35], [10.414, 5.787, 18.592], [3.938, 5.97, 20.203], [7.827, 0.693, 19.813], [5.375, 7.645, 22.087], [4.256, 5.895, 22.392], [2.851, 7.635, 21.907], [8.132, 2.402, 23.85], [7.638, 7.722, 19.817], [1.44, 9.49, 19.743], [1.608, 1.47, 18.095], [1.594, 7.644, 23.492], [1.592, 4.144, 23.498], [8.101, 4.149, 21.894], [0.988, 9.681, 16.807], [2.289, 7.978, 16.339], [8.101, 0.653, 21.893], [6.842, 0.649, 23.476], [10.23, 2.243, 13.089], [2.469, 0.8, 19.89], [8.133, 9.399, 23.843], [2.615, 4.154, 19.759], [1.356, 2.492, 20.224], [5.129, 2.269, 18.178], [2.849, 4.136, 21.914], [0.443, 9.396, 23.92], [4.258, 9.395, 22.384], [7.658, 3.536, 14.68], [1.594, 0.645, 23.494], [4.001, 9.218, 20.298], [0.129, 7.649, 22.098], [7.597, 4.025, 19.844], [5.694, 9.399, 23.906], [8.133, 5.903, 23.845], [9.187, 9.235, 20.195], [8.104, 7.647, 21.891], [6.325, 6.076, 16.669], [5.916, 8.061, 18.472], [5.372, 0.649, 22.091], [10.402, 2.495, 18.517], [5.024, 6.07, 18.206], [3.33, 9.568, 15.651], [1.137, 4.224, 18.28], [8.301, 3.913, 16.473], [4.126, 4.194, 18.279], [2.276, 3.504, 12.325], [5.092, 2.391, 13.666], [1.299, 2.935, 13.93], [10.336, 9.341, 18.433], [3.443, 7.409, 18.055], [5.787, 10.086, 14.613], [9.17, 6.139, 20.167], [5.908, 4.734, 12.198], [7.353, 2.312, 11.972], [3.93, 2.333, 20.058], [8.392, 2.065, 13.606], [9.817, 2.65, 16.571], [2.514, 0.59, 16.642], [5.77, 3.002, 12.2], [9.367, 0.623, 18.439], [9.166, 5.784, 16.54], [3.822, 0.193, 18.394], [3.313, 6.357, 15.607], [5.268, 9.621, 19.053], [7.83, 7.246, 16.264]]}, "structure_after_r2SCAN": {"cell_angstrom": [10.5, 10.5, 29.0], "elements": "O O O O O Si Si O Si Si Si O Si Si O O O Si O Si Si O O Si Si Si O O O O O Si O O O O O O O O Si O O O Si O O O O O O O O Si O O O Si Si O Si Si Si O Si O Si O O O O O Hf O O O Hf O Hf O O O O O O O Hf O O O Hf Hf O O O O Hf O O O O O O Hf Hf O Hf O Hf O O Hf O O Hf Hf O O Hf O Hf O Hf O Hf O Hf O O Hf O Hf O O Hf O O O O O O O Hf Hf O O Sn O O O Sn Sn O O O O O O Sn O Sn Ge O O O O Ge Sn", "tags": "101011000000111100101101001100010011001110100001010111001011010010110110211222221212112212212221212111111112222111222112211211122212121221211211111111111111111111111111", "positions_angstrom": [[9.898, 7.517, 10.588], [6.463, 9.793, 5.078], [8.278, 5.929, 12.045], [7.145, 3.904, 5.458], [1.636, 1.558, 14.463], [9.362, 0.8, 8.861], [5.062, 9.721, 5.916], [4.737, 3.018, 6.002], [2.286, 0.317, 5.995], [1.471, 7.931, 7.264], [6.609, 5.971, 8.351], [3.157, 4.156, 7.732], [2.023, 5.222, 11.772], [9.615, 5.991, 11.118], [1.252, 8.114, 8.846], [7.668, 8.512, 17.73], [5.326, 6.929, 7.976], [5.747, 4.28, 6.193], [2.766, 6.122, 12.944], [3.699, 2.698, 7.191], [0.392, 8.716, 10.069], [4.747, 2.343, 10.941], [3.79, 0.089, 5.359], [2.123, 6.154, 14.463], [8.681, 3.822, 6.026], [6.807, 9.943, 8.345], [10.008, 10.023, 9.652], [4.222, 8.811, 11.16], [4.597, 8.189, 5.806], [6.177, 4.528, 7.744], [0.676, 4.201, 8.37], [3.733, 1.846, 9.824], [8.748, 3.639, 7.646], [8.982, 10.395, 5.138], [0.438, 5.583, 11.986], [6.827, 5.844, 9.898], [1.889, 9.407, 6.707], [8.011, 6.479, 7.63], [9.753, 2.22, 9.565], [7.726, 0.703, 8.831], [2.153, 4.173, 9.014], [4.516, 2.015, 8.41], [0.956, 7.314, 14.546], [9.978, 0.842, 7.355], [9.97, 1.032, 5.739], [5.452, 10.163, 7.455], [8.366, 7.775, 5.316], [2.389, 2.756, 9.746], [2.732, 6.909, 7.012], [1.513, 9.122, 11.186], [0.962, 0.732, 5.131], [3.15, 0.116, 12.671], [3.174, 0.349, 10.024], [2.977, 9.842, 11.276], [9.45, 2.54, 5.379], [2.49, 1.681, 6.869], [6.183, 7.399, 11.828], [7.912, 9.303, 5.657], [5.832, 8.828, 11.194], [6.435, 9.12, 9.706], [9.066, 6.73, 6.37], [6.739, 5.944, 11.496], [4.341, 6.862, 6.667], [4.889, 5.607, 5.762], [6.796, 10.031, 13.842], [9.337, 5.275, 5.688], [9.731, 3.713, 8.918], [6.456, 9.893, 12.254], [0.046, 7.358, 6.7], [2.402, 5.323, 10.183], [9.364, 4.856, 9.992], [7.828, 9.237, 7.29], [8.446, 9.762, 22.093], [0.359, 6.258, 19.82], [5.621, 6.173, 19.202], [-0.941, 1.012, 21.813], [5.778, 8.012, 23.184], [4.626, 2.762, 23.623], [3.187, 2.76, 22.104], [1.818, 9.754, 23.566], [5.644, 9.824, 20.032], [-0.626, 6.262, 23.629], [1.495, 4.738, 14.922], [4.627, 6.265, 23.623], [5.762, 3.811, 17.496], [7.91, 0.616, 14.247], [5.779, 4.513, 23.189], [1.817, 6.257, 23.577], [3.503, 2.014, 16.195], [-0.94, 4.51, 21.816], [8.444, 2.762, 22.096], [1.459, 7.949, 19.563], [1.781, 1.01, 21.618], [4.307, 4.51, 21.807], [1.818, 2.753, 23.582], [5.342, 0.802, 18.081], [8.445, 6.262, 22.092], [8.095, 2.746, 19.923], [-0.625, 2.76, 23.633], [8.075, 4.528, 18.226], [5.531, 2.696, 19.754], [-0.103, 7.883, 17.854], [7.459, 8.596, 14.361], [3.846, 0.913, 14.295], [9.41, 6.144, 18.306], [2.876, 6.316, 19.941], [6.846, 1.017, 19.513], [4.308, 8.008, 21.798], [3.19, 6.258, 22.103], [1.784, 7.998, 21.617], [7.066, 2.766, 23.561], [6.601, 8.04, 19.525], [0.435, 9.885, 19.465], [0.654, 1.86, 17.696], [0.527, 8.008, 23.202], [0.525, 4.507, 23.209], [7.034, 4.512, 21.604], [0.159, 9.997, 16.519], [1.418, 8.348, 16.156], [7.034, 1.016, 21.604], [5.775, 1.013, 23.186], [9.819, 2.958, 13.082], [1.416, 1.212, 19.59], [7.066, 9.763, 23.554], [1.629, 4.563, 19.457], [0.285, 2.841, 19.882], [4.169, 2.647, 18.001], [1.782, 4.5, 21.625], [-0.624, 9.76, 23.63], [3.191, 9.758, 22.095], [6.963, 4.101, 14.41], [0.527, 1.008, 23.204], [2.998, 9.524, 20.01], [-0.938, 8.013, 21.808], [6.56, 4.38, 19.553], [4.627, 9.762, 23.616], [7.066, 6.266, 23.556], [8.176, 9.64, 19.921], [7.037, 8.01, 21.601], [5.717, 6.403, 16.404], [4.914, 8.408, 18.127], [4.305, 1.012, 21.802], [9.405, 2.853, 18.168], [4.025, 6.442, 17.669], [2.663, 9.818, 15.601], [0.153, 4.596, 17.972], [7.244, 4.488, 16.27], [3.163, 4.582, 18.009], [2.217, 3.68, 12.259], [4.74, 2.491, 13.618], [1.039, 3.264, 13.749], [9.383, 9.71, 18.143], [2.45, 7.8, 17.858], [5.419, 10.274, 14.655], [8.137, 6.506, 19.883], [5.695, 4.844, 12.028], [7.194, 2.444, 12.191], [2.878, 2.739, 19.81], [8.123, 2.552, 13.94], [8.688, 3.013, 16.212], [1.705, 0.928, 16.343], [5.602, 3.097, 12.226], [8.431, 0.972, 18.118], [8.495, 6.205, 16.391], [2.855, 0.605, 18.185], [3.049, 6.678, 15.746], [4.275, 9.96, 18.771], [7.165, 7.622, 15.958]]}, "run_times": ["melt and quench of 2 cells with the learned potential PET-MAD, 64 runs (168 atoms): 3,478 to 8,667 s each on 4 vCPUs (AMD EPYC).", "r²SCAN relaxation, 128 runs (168 atoms): 98 to 833 s each on 16 vCPUs (AMD EPYC, Intel Xeon).", "HSE06 single point, 4 runs (168 atoms): 520 to 907 s each on 16 vCPUs (AMD EPYC, Intel Xeon)."]}